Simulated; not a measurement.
{"formula": "VS3O9", "space_group": "Cc", "property": "altermagnetism and spin splitting", "method": {"name": "r²SCAN+U (U = 1 eV on V)", "program": "dft", "known_error": "Its classing of a given order agreed with a second analysis for all 137 antiferromagnets in our tests, so it is as sure as the calculated order and structure."}, "notes": ["The remaining notes are on the crystal's structure and ground state.", "In our tests on oxides, the gap in r²SCAN with a U missed measured ones by 0.5 eV on average, and was about as often too wide as too narrow.", "r²SCAN+U can choose the wrong magnetic order, or give one to a crystal that really has none."], "values": {"is_altermagnet": false, "largest_spin_moment_within_a_sphere_μB": 2.02, "best_other_order_less_best_altermagnet_meV_per_magnetic_atom": -0.5}, "structure": {"cell": {"a": 13.334, "b": 6.692, "c": 9.607, "beta": 123.07}, "sites": [["V", "4a", 0, 0.2041, 0], ["S", "4a", 0.0455, 0.3383, 0.69], ["S", "4a", 0.2701, 0.0141, 0.7723], ["S", "4a", 0.3598, 0.3688, 0.7019], ["O", "4a", 0.0391, 0.3175, 0.8369], ["O", "4a", 0.0508, 0.4529, 0.1471], ["O", "4a", 0.1562, 0.0227, 0.1167], ["O", "4a", 0.2646, 0.1447, 0.8861], ["O", "4a", 0.2402, 0.4299, 0.5831], ["O", "4a", 0.3333, 0.1731, 0.3425], ["O", "4a", 0.3556, 0.123, 0.7208], ["O", "4a", 0.4132, 0.4431, 0.8709], ["O", "4a", 0.4462, 0.388, 0.6548]], "relaxed_in": "r²SCAN+U (U = 1 eV on V)", "starting_structure": "a calculated one from the Alexandria database"}, "ground_state": {"method": "r²SCAN+U", "program": "dft", "energy_above_hull_meV_per_atom": 89, "magnetic_order": "antiferromagnetic"}, "notes_on_the_results": {"notes": ["In the calculated order, spins are parallel out to 5.53 Å, and opposed in half of the V–V pairs at 5.74 Å and in all at 6.23 Å. The real crystal's pattern can be another.", "It isn't an altermagnet, since a translation takes one spin's atoms to the other's, which makes the two spins' bands the same at every k-point. Of the orders that were searched, the best altermagnet lies 0.5 meV per V higher. That compares the best order of each sort on the structure and k-points of the search's rougher runs, and so leaves out what each gains by relaxing."]}}